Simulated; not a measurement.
{"formula": "K4MnMo4O15", "space_group": "P-3", "property": "band gap", "method": {"name": "HSE06, without phonons or spin–orbit coupling", "program": "dft", "known_error": "In our tests on 44 magnetic insulators of 3d metals, HSE06 missed the measured gap, mostly an edge of absorption, by 0.7 eV on average, and was usually too wide."}, "notes": ["HSE06's band edges were sought on its k-mesh, at points where the ground state's bands lie at or near their edges, and where its own levels pointed to a narrower gap. So a place that symmetry doesn't fix is usually taken from those bands, and is only rough.", "Excitations within a partly filled d shell can absorb light far below this gap.", "Coordinates of k are in the reciprocal axes of the conventional cell.", "The remaining notes are on the crystal's structure and ground state.", "r²SCAN+U can choose the wrong magnetic order, or give one to a crystal that really has none."], "values": {"band_gap_eV": 4.04, "gap_type": "direct", "valence_top_at": "near k = (0.63, −0.31, 0.19)", "conduction_bottom_at": "near k = (0.63, −0.31, 0.19)", "least_direct_gap_eV": 4.04, "sizes_of_the_largest_moments_within_atomic_spheres_μB": {"Mn": 4.21}}, "structure": {"cell": {"a": 10.374, "c": 8.169}, "sites": [["K", "1a", 0, 0, 0], ["K", "1b", 0, 0, 0.5], ["K", "6g", 0.0889, 0.3917, 0.1384], ["Mn", "2d", "1/3", "2/3", 0.464], ["Mo", "2d", "1/3", "2/3", 0.8599], ["Mo", "6g", 0.0178, 0.3406, 0.6391], ["O", "6g", 0.0085, 0.2172, 0.7916], ["O", "6g", 0.017, 0.2744, 0.4437], ["O", "6g", 0.1409, 0.6361, 0.3388], ["O", "6g", 0.1757, 0.6548, 0.9511], ["O", "6g", 0.1875, 0.519, 0.6622]], "relaxed_in": "r²SCAN+U (U = 1.7 eV on Mn and 2.7 eV on Mo)", "starting_structure": "a calculated one from the Materials Project"}, "ground_state": {"method": "r²SCAN+U", "program": "dft", "energy_above_hull_meV_per_atom": 0, "band_gap_eV": 3.12, "magnetic_order": "antiferromagnetic"}, "notes_on_the_results": {"notes": ["The valence bands are as high at M, to within 0.01 eV."]}, "run_times": {"this_property": ["HSE06 single point with band energies (48 atoms, 9 k-points, bands at 4 k-points, spin-polarised): 2.0 min on 32 vCPUs (AMD EPYC)."]}}